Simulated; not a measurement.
{"formula": "La4Ir2S", "space_group": "C2/m", "property": "relaxed structure and formation energy", "method": {"name": "r²SCAN", "program": "our DFT code", "known_error": "On alloys and other crystals with few anions or none in our tests, it missed measured formation enthalpies by 0.05 eV per atom and volumes by 1.5% on average. Its competing phases and elements may have used any of our builds. Put on one zero, their energies agreed within 0.13 meV per atom in nine of ten, but about one magnetic run in fifty ended in another state."}, "notes": ["A learned potential took the relaxation's first steps, and DFT finished it. No distortion of lower symmetry was looked for, except any that an order of spins or orbitals brings, so the crystal may be unstable against one.", "The values with spin–orbit coupling rest on a further run, with no atom moved. All the others leave it out. In our tests on six compounds, our DFT code and VASP differed by 0.01 eV per atom on average in the coupling's effect on the formation energy.", "The hull is built from a list of measured and predicted phases of these elements, in the same method. Most of those were relaxed by a learned potential and then loosely by DFT, which in a few left the potential's cell as it was.", "In our tests the cohesive energies of 22 transition metals missed by 0.4 eV per atom on average, and a compound carries its elements' errors in proportion.", "The states at the Fermi level are averaged over about 0.1 eV.", "A label such as La1 counts that element's sites, in the structure's order.", "The formation energy is relative to double hcp La, fcc Ir and orthorhombic S₈.", "Our list of phases has no other structure of this formula, so none was compared."], "structure": {"cell": {"a": 15.585, "b": 4.192, "c": 7.272, "beta": 115.25}, "sites": [["La", "4i", 0.1345, 0, 0.4533], ["La", "4i", 0.3542, 0, 0.9956], ["Ir", "4i", 0.2705, 0, 0.276], ["S", "2a", 0, 0, 0]], "relaxed_in": "r²SCAN", "before_relaxation": {"source": "a calculated one from the Alexandria database", "space_group": "C2/m", "cell": {"a": 15.592, "b": 4.193, "c": 7.31, "beta": 115.52}, "sites": [["La", "4i", 0.1339, 0, 0.452], ["La", "4i", 0.3557, 0, 0.9975], ["Ir", "4i", 0.2693, 0, 0.2743], ["S", "2a", 0, 0, 0]]}}, "values": {"formation_energy_eV_per_atom": -1.132, "energy_above_hull_meV_per_atom": 95, "cohesive_energy_eV_per_atom": 5.84, "band_gap_eV": 0.0, "states_at_fermi_level_per_eV_per_atom": 0.59, "unenhanced_sommerfeld_coefficient_mJ_per_K2_per_mol_of_atoms": 1.39, "density_g_per_cm3": 7.51, "volume_Å3_per_atom": 30.69, "magnetic_order": "none", "formation_energy_with_spin_orbit_eV_per_atom": -1.105, "band_gap_with_spin_orbit_eV": 0.0, "states_at_fermi_level_with_spin_orbit_per_eV_per_atom": 0.57, "dimensions_of_bonding": 3, "is_polar": false, "nearest_neighbours_Å": {"La–Ir": 2.82, "La–S": 3.06}, "neighbours": {"La1": "3 Ir (2 at 2.82 and 1 at 2.91 Å), 1 S at 3.06 Å and 5 La (2 at 3.95 and 3 at 3.97 Å)", "La2": "3 Ir (1 at 2.85 and 2 at 2.97 Å), 2 S at 3.08 Å and 5 La (2 at 3.89, 2 at 3.95 and 1 at 3.97 Å)", "Ir": "6 La at 2.82 to 2.97 Å [octahedron, angles 84 to 104°]", "S": "6 La (2 at 3.06 and 4 at 3.08 Å) [SLa₆ octahedron, angles 80 to 100°]"}, "lowest_mixture_of_other_formulas": [{"formula": "La5Ir3", "space_group": "P4/ncc", "share_of_atoms": 0.381, "formation_energy_eV_per_atom": -0.729, "structure_is_from": "the Materials Project"}, {"formula": "La4Ir3", "space_group": "I-43d", "share_of_atoms": 0.333, "formation_energy_eV_per_atom": -0.76, "structure_is_by_analogy": true}, {"formula": "LaS", "space_group": "Fm-3m", "share_of_atoms": 0.286, "formation_energy_eV_per_atom": -2.435, "structure_is_from": "the Materials Project"}], "energy_above_that_mixture_meV_per_atom": 95}, "notes_on_the_results": {"notes": ["No lower state came from starting with parallel spins."]}, "run_times": {"relaxation_and_ground_state": ["The learned potential PET-MAD, first guess at the structure, which DFT may not use (7 atoms): 14 s on 4 vCPUs (AMD EPYC).", "Our DFT code, r²SCAN single point, 4 runs (7 atoms): from 11 s (160 k-points, light settings) to 21 s (160 k-points, spin-polarised, light settings) on 4 vCPUs (AMD EPYC), summing to 72 s.", "Our DFT code, r²SCAN single point (7 atoms, 432 k-points): 15 s on 16 vCPUs (AMD EPYC).", "Our DFT code, r²SCAN relaxation (7 atoms, 192 k-points, 7 steps): 11 s on 16 vCPUs (AMD EPYC).", "Our DFT code, r²SCAN single point with band energies (7 atoms, 240 k-points, bands at 282 k-points): 15 s on 16 vCPUs (AMD EPYC).", "Our DFT code, r²SCAN single point with density of states (7 atoms, 80 k-points, 640-point k-mesh for the density of states): 14 s on 16 vCPUs (AMD EPYC).", "Our DFT code, r²SCAN+SOC single point with density of states (7 atoms, 80 k-points, 640-point k-mesh for the density of states): 43 s on 16 vCPUs (AMD EPYC).", "Together these used 32 vCPU-minutes."]}}